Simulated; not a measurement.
{"property": "migration barrier, by several methods", "host": "Al2O3", "host_structure": "corundum", "defect": "interstitial Ni", "charge": 2, "unpaired_electrons": 2, "definition": "The highest point of the lowest path that was found on which the guest can travel without end in at least one direction, counted from the defect's lowest form (a form is a relaxed local minimum), at a fixed charge and spin. As for diffusion in equilibrium, the path needn't pass through that form, though a guest that starts there has to get out of it first. The guest may take a host atom's site while that atom stays beside it (within 3.3 Å for the lowest form, unless the path has a lower one, and about 4.7 Å on the way, or 0.3 Å more in the larger cell). It leaves out the energy to form the defect, and any trapping at others. That path is r²SCAN's, for travel in all three dimensions. A rough first look in r²SCAN tried the charges +2, +1 and 0. This one was taken as the lowest of those over part of the gap. It needn't be the stable one at a given Fermi level.", "in_every_method": "The structures are r²SCAN's, in fixed supercells on the host's r²SCAN lattice, and the other methods' values are at those. A method shares the doubts of those that it builds on. There is no zero-point, thermal or spin–orbit term, and the two functionals have no added dispersion term. The number of unpaired electrons is held. A charged cell has a uniform background, and no correction, which would nearly cancel in a barrier.", "check_against_measurements": "The only measured barriers of interstitials in oxides were of H, Li and He in TiO₂, SnO₂ and In₂O₃. The methods agreed far better with each other than with those. The search can miss a lower form or path, which no later method would mend, and a measured barrier can include trapping or be along a harder direction.", "methods": [{"method": "r²SCAN", "program": "dft", "how": "Plane-wave PAW DFT, on the host's r²SCAN lattice, with the supercell fixed and all atoms free. Forms were relaxed from many starts and joined by climbing-image elastic bands, in r²SCAN at 420 eV, in 80 sites with one mean-value k-point. The search then went on from its low forms and hops in 270 sites with the Γ point. In all it took 84 relaxations and 63 bands in r²SCAN. r²SCAN's barrier is from single points on the deciding structures, at 520 eV with one mean-value k-point. Those runs were made earlier, and aren't among the times below.", "known_error": "It missed 5 measured barriers in oxides by 0.42 eV on average (at worst 1.16 too low).", "doubts": ["Some of these results are doubtful; see the notes after them."], "barrier_eV": 3.44, "notes_on_the_results": {"doubts": ["By the program's test, r²SCAN's top is a crossing of two electronic states, and not a smooth saddle."]}}, {"method": "HSE06", "program": "dft", "how": "r²SCAN's value, plus the change from r²SCAN to HSE06 in self-consistent single points, in 80 sites at 520 eV with one mean-value k-point.", "known_error": "It missed 5 measured barriers in oxides by 0.44 eV on average (at worst 1.17 too low).", "barrier_eV": 3.32}, {"method": "RPA+ on r²SCAN's orbitals", "program": "dft", "how": "r²SCAN's value, plus the change from r²SCAN to exact exchange with random-phase correlation and a local short-range correction, evaluated once on r²SCAN's orbitals. That is for the whole cell of 80 sites at 500 eV, without the cores' correlation, at the one k-point (½, ½, 0).", "known_error": "It missed 5 measured barriers in oxides by 0.47 eV on average (at worst 1.16 too low). Another k-point moved its change by up to 0.24 eV in a test with a small gap, and by 0.03 or less in four others.", "barrier_eV": 3.47, "each_run_with_its_scf": ["8.2 minutes on 32 vCPUs, with 18 GiB", "8.9 minutes on 32 vCPUs, with 17 GiB"]}, {"method": "RPA+ on HSE06's orbitals", "program": "dft", "how": "HSE06's value, plus the change from HSE06 to exact exchange with random-phase correlation and a local short-range correction, evaluated once on HSE06's orbitals. That is for the whole cell of 80 sites at 500 eV, without the cores' correlation, at the one k-point (½, ½, 0).", "known_error": "It missed 5 measured barriers in oxides by 0.47 eV on average (at worst 1.16 too low). Other k-points moved its change by up to 0.05 eV in five hops in Si and Ge.", "barrier_eV": 3.49, "each_run_with_its_scf": ["10.3 minutes on 32 vCPUs, with 26 GiB", "14.4 minutes on 32 vCPUs, with 26 GiB"]}, {"method": "CCSD(T) embedded in RPA+", "program": "dft", "how": "The value in RPA+ on HSE06's orbitals, plus the change when coupled cluster with singles, doubles and perturbative triples replaces it for a region around the defect, in the same cell and at the same k-point. It keeps about 8 to 11 virtual natural orbitals for each occupied one, with an MP2 correction for more. The rest of the crystal stays in RPA+.", "known_error": "It missed 5 measured barriers in oxides by 0.46 eV on average (at worst 1.13 too low). A larger region or more virtual orbitals moved it by up to 0.03 eV in five simple closed-shell hops.", "why_null": "It wasn't run, since a region of whole shells, with all the nearest neighbours of the atoms that change, would have over about 33 occupied orbitals, the limit that was set for these machines' memory.", "barrier_eV": null}], "structures": {"about": "r²SCAN's places in the smaller cell, in Å, of the atoms near the change, at the minimum and then at the saddle, where like atoms are paired by nearness. The saddle needn't lie beside the minimum, so the arrows needn't show a single hop, and an atom's periodic image may be nearer to the guest than the place that is shown.", "unit_cell_ang": [[4.759, 0.0, 0.0], [-2.379, 4.121, 0.0], [0.0, 0.0, 12.995]], "supercell_ang": [[4.759, 8.242, 0.0], [-4.759, 8.242, 0.0], [0.0, -5.495, 8.663]], "atoms": ["Ni 0.00 0.00 0.00 → 0.66 0.42 0.09", "Al 2.44 1.40 -0.25 → 2.45 1.41 -1.84", "O 3.31 2.76 -1.08 → 3.30 2.80 -1.13", "O 1.63 0.06 1.11 → 1.70 -0.20 1.42", "O 0.76 1.44 -1.11 → 0.70 1.52 -1.33", "O 3.09 -0.12 -1.07 → 3.10 -0.11 -1.11", "O 3.83 1.36 1.08 → 3.91 1.35 1.19", "O 4.03 1.26 -3.24 → 3.88 1.30 -3.14", "O 1.65 2.61 1.07 → 1.55 2.60 1.14", "O -0.87 1.37 1.12 → -0.82 1.33 1.02", "O 0.87 -1.38 -1.11 → 0.87 -1.28 -1.05", "O -1.63 -0.07 -1.11 → -1.64 -0.08 -1.13", "O -0.76 -1.44 1.11 → -0.72 -1.49 1.14", "O 1.65 2.84 -3.23 → 1.69 2.74 -3.19", "O 1.47 -0.03 -3.31 → 1.55 0.07 -3.19", "Al 0.00 0.00 -2.24 → -0.11 -0.02 -2.16", "Al 0.00 0.00 2.24 → -0.03 -0.14 2.22", "Al 2.39 1.38 -4.10 → 2.37 1.35 -4.33", "Al 0.00 2.81 0.26 → 0.02 2.87 0.25", "Al 2.44 -1.41 0.26 → 2.47 -1.42 0.30", "Al 2.39 1.38 2.42 → 2.41 1.34 2.28", "Al 4.76 2.75 0.24 → 4.66 2.65 0.26", "Al 4.75 0.00 -1.92 → 4.81 -0.02 -1.91", "Al 2.39 4.12 -1.92 → 2.40 4.20 -1.90", "Al 4.76 2.75 -2.42 → 4.80 2.82 -2.40", "Al -2.44 1.41 -0.25 → -2.40 1.39 -0.27", "Al -2.44 -1.41 0.26 → -2.36 -1.38 0.27", "Al 0.00 -2.82 -0.25 → 0.01 -2.78 -0.22", "Al 2.39 -1.38 -2.42 → 2.40 -1.41 -2.40", "Al 0.00 2.76 -2.42 → -0.08 2.77 -2.47", "O 5.46 1.48 -1.08 → 5.47 1.49 -1.10", "O 0.73 4.00 -1.07 → 0.73 4.03 -1.10", "O -1.44 2.73 -1.07 → -1.44 2.75 -1.09", "O -3.09 0.12 1.07 → -3.06 0.10 1.09", "O 1.44 -2.73 1.07 → 1.44 -2.78 1.05", "O -1.65 -2.62 -1.07 → -1.62 -2.59 -1.07", "O 0.76 1.26 3.32 → 0.74 1.18 3.30"]}, "run_times": ["r²SCAN single point, in the DFT code, 2 runs (81 atoms): 9 to 14 s each on 16 vCPUs (AMD EPYC).", "HSE06 single point, in the DFT code, 2 runs (81 atoms): 51 to 75 s each on 16 vCPUs (AMD EPYC).", "RPA+ single point on r²SCAN's orbitals, in the DFT code, 2 runs (81 atoms): 492 to 533 s each on 32 vCPUs (AMD EPYC).", "RPA+ single point on HSE06's orbitals, in the DFT code, 2 runs (81 atoms): 619 to 864 s each on 32 vCPUs (AMD EPYC)."]}